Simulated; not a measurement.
{"series": "Binding of L, with a charge of −2, to give Ga(III) with 3 × L, at a net charge of −3", "what_changes": "the ligand L", "about": "These values are gathered from the members' own records, and the series may have further members that aren't given here. A pair of members is compared in the methods that have both. The methods disagree on it if two put it in opposite orders, each by more than any stated margin, and it's otherwise too close to tell if one is within that margin. Signs are counted likewise. A percentage is null where the mean size is within the margin. Agreement between methods doesn't show that they're right.", "quantities": [{"quantity": "log₁₀ K of binding, with 12 outer waters", "methods_and_checks": ["Single points in def2-TZVPD and SMD water, with any CCSD(T) in a local approximation (DLPNO) and near its basis limit, on B3LYP-D4's structures and vibrations of the lowest forms that a learned potential proposed, at 25 °C. Any CCSD(T) has ωB97M-V's outer waters. All methods share their arrangements, which scatter by about 6 kJ/mol a solute, so small differences between members may be chance. Against 553 binding constants that were measured, or follow from measured constants, ωB97M-V's values with 12 outer waters were 2.5 powers of ten off on average (50% of their mean size), with a mean error of +1.8. The other methods' average misses were: PBE0-D3(BJ) 3.3, r²SCAN-D4 2.9, CCSD(T) 2.5 (on 131). Between like-charged cases that differ only in the ion or the ligand, the 2741 changes were off by 67% of their measured mean size, and 92% of the 1754 of a power of ten or more had the right sign. Within one oxidation state, the 2708 changes were off by 67% of their measured mean size, and 92% of the 1736 of a power of ten or more had the right sign. The check of ωB97M-V, whose marks were 2 powers of ten, 50% and 85%, was missed."], "members": [{"member": "catecholate, as C₆H₄O₂²⁻", "note": "[Ga(C₆H₄O₂)₂(H₂O)]⁻ + C₆H₄O₂²⁻ ⇌ [Ga(C₆H₄O₂)₃]³⁻ + H₂O.", "ωB97M-V": 12.9, "PBE0-D3(BJ)": 9.7, "r²SCAN-D4": 11.0}, {"member": "malonate, as C₃H₂O₄²⁻", "note": "[Ga(C₃H₂O₄)₂(H₂O)₂]⁻ + C₃H₂O₄²⁻ ⇌ [Ga(C₃H₂O₄)₃]³⁻ + 2 H₂O.", "ωB97M-V": -1.6, "PBE0-D3(BJ)": -1.3, "r²SCAN-D4": -3.3}, {"member": "oxalate, as C₂O₄²⁻", "note": "[Ga(C₂O₄)₂(H₂O)₂]⁻ + C₂O₄²⁻ ⇌ [Ga(C₂O₄)₃]³⁻ + 2 H₂O.", "ωB97M-V": 4.7, "PBE0-D3(BJ)": 3.7, "r²SCAN-D4": 2.3}], "agreement": {"margin": 0.5, "all methods": {"on_each_member's_sign": {"agree": 3, "disagree": 0}, "on_each_pair's_order": {"agree": 3, "disagree": 0}}, "PBE0-D3(BJ) against ωB97M-V": {"on_each_member's_sign": {"agree": 3, "disagree": 0}, "on_each_pair's_order": {"agree": 3, "disagree": 0}, "mean_difference": -1.3, "mean_absolute_difference_as_percent_of_the_mean_size": 23.4, "mean_absolute_difference_in_changes_between_members_as_percent_of_their_mean_size": 24.1}, "r²SCAN-D4 against ωB97M-V": {"on_each_member's_sign": {"agree": 3, "disagree": 0}, "on_each_pair's_order": {"agree": 3, "disagree": 0}, "mean_difference": -2.0, "mean_absolute_difference_as_percent_of_the_mean_size": 31.3, "mean_absolute_difference_in_changes_between_members_as_percent_of_their_mean_size": 4.8}}}, {"quantity": "log₁₀ K of binding, with no outer waters", "methods_and_checks": ["Single points in def2-TZVPD and SMD water, with any CCSD(T) in a local approximation (DLPNO) and near its basis limit, on B3LYP-D4's structures and vibrations of the lowest forms that a learned potential proposed, at 25 °C. Each species' form was chosen by ωB97M-V, allowing for outer waters, and so needn't be its lowest without them, or in another method. Against 553 binding constants that were measured, or follow from measured constants, ωB97M-V's values with no outer waters were 9.3 powers of ten off on average (185% of their mean size), with a mean error of +9.3. The other methods' average misses were: PBE0-D3(BJ) 10.0, r²SCAN-D4 10.1, LC-ωPBE-D3(BJ) 10.4, CCSD(T) 9.1 (on 188). Between like-charged cases that differ only in the ion or the ligand, the 2741 changes were off by 121% of their measured mean size, and 93% of the 1754 of a power of ten or more had the right sign. Within one oxidation state, the 2708 changes were off by 120% of their measured mean size, and 93% of the 1736 of a power of ten or more had the right sign. The check of ωB97M-V, whose marks were 2 powers of ten, 50% and 85%, was missed."], "members": [{"member": "catecholate, as C₆H₄O₂²⁻", "note": "[Ga(C₆H₄O₂)₂(H₂O)]⁻ + C₆H₄O₂²⁻ ⇌ [Ga(C₆H₄O₂)₃]³⁻ + H₂O.", "ωB97M-V": 20.7, "PBE0-D3(BJ)": 19.0, "r²SCAN-D4": 20.9, "LC-ωPBE-D3(BJ)": 19.7}, {"member": "malonate, as C₃H₂O₄²⁻", "note": "[Ga(C₃H₂O₄)₂(H₂O)₂]⁻ + C₃H₂O₄²⁻ ⇌ [Ga(C₃H₂O₄)₃]³⁻ + 2 H₂O.", "ωB97M-V": 12.5, "PBE0-D3(BJ)": 12.1, "r²SCAN-D4": 12.4, "LC-ωPBE-D3(BJ)": 12.6}, {"member": "oxalate, as C₂O₄²⁻", "note": "[Ga(C₂O₄)₂(H₂O)₂]⁻ + C₂O₄²⁻ ⇌ [Ga(C₂O₄)₃]³⁻ + 2 H₂O.", "ωB97M-V": 15.4, "PBE0-D3(BJ)": 14.8, "r²SCAN-D4": 14.9, "LC-ωPBE-D3(BJ)": 15.6}], "agreement": {"margin": 0.5, "all methods": {"on_each_member's_sign": {"agree": 3, "disagree": 0}, "on_each_pair's_order": {"agree": 3, "disagree": 0}}, "PBE0-D3(BJ) against ωB97M-V": {"on_each_member's_sign": {"agree": 3, "disagree": 0}, "on_each_pair's_order": {"agree": 3, "disagree": 0}, "mean_difference": -0.9, "mean_absolute_difference_as_percent_of_the_mean_size": 5.6, "mean_absolute_difference_in_changes_between_members_as_percent_of_their_mean_size": 15.9}, "r²SCAN-D4 against ωB97M-V": {"on_each_member's_sign": {"agree": 3, "disagree": 0}, "on_each_pair's_order": {"agree": 3, "disagree": 0}, "mean_difference": -0.133, "mean_absolute_difference_as_percent_of_the_mean_size": 1.6, "mean_absolute_difference_in_changes_between_members_as_percent_of_their_mean_size": 8.5}, "LC-ωPBE-D3(BJ) against ωB97M-V": {"on_each_member's_sign": {"agree": 3, "disagree": 0}, "on_each_pair's_order": {"agree": 3, "disagree": 0}, "mean_difference": -0.233, "mean_absolute_difference_as_percent_of_the_mean_size": 2.7, "mean_absolute_difference_in_changes_between_members_as_percent_of_their_mean_size": 14.6}}}, {"quantity": "the product's shortest bond from the centre to that ligand, in Å", "methods_and_checks": ["B3LYP-D4 in C-PCM water, with no outer waters. Each species' form was chosen by ωB97M-V, allowing for outer waters, and so needn't be its lowest without them, or in another method."], "members": [{"member": "catecholate, as C₆H₄O₂²⁻", "note": "In [Ga(C₆H₄O₂)₃]³⁻.", "B3LYP-D4": 2.004}, {"member": "malonate, as C₃H₂O₄²⁻", "note": "In [Ga(C₃H₂O₄)₃]³⁻.", "B3LYP-D4": 1.982}, {"member": "oxalate, as C₂O₄²⁻", "note": "In [Ga(C₂O₄)₃]³⁻.", "B3LYP-D4": 1.991}]}]}